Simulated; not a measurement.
{"formula": "Sr2Ca2Cu3GaO9", "space_group": "Ima2", "property": "magnetic ground state among collinear orders", "method": {"name": "r²SCAN", "program": "dft", "known_error": "On oxides and halides that come out as metals without a U in our tests, it told rightly whether a magnet has a net moment or is an antiferromagnet in 25 of 44, and gave moments to 32 of 38 that have no magnetic order. Its competing phases and elements may have used any of our builds. Put on one zero, their energies agreed within 0.13 meV per atom in nine of ten, but about one magnetic run in fifty ended in another state."}, "notes": ["The moments are spins alone, and a site's is that within a sphere whose radius is about 0.4 of its atom's shortest bond.", "A label such as Cu1 counts that element's sites, in the structure's order.", "Without a U, r²SCAN can turn an insulating oxide or halide with moments into a metal.", "r²SCAN can give a metal moments that are too large, or that the real one lacks, and can choose the wrong order."], "caution": "Some of these results are doubtful; see the notes after them.", "structure": {"cell": {"a": 29.497, "b": 5.39, "c": 5.332}, "sites": [["Sr", "8c", 0.172, 0.0117, 0], ["Ca", "8c", 0.0556, 0.5011, 0.4988], ["Cu", "4a", 0, 0, 0.4989], ["Cu", "8c", 0.1117, 0.5001, 0.9982], ["Ga", "4b", 0.25, 0.5707, 0.0448], ["O", "4b", 0.25, 0.6112, 0.3973], ["O", "8c", 0.0005, 0.75, 0.2489], ["O", "8c", 0.105, 0.2487, 0.7493], ["O", "8c", 0.1072, 0.75, 0.7481], ["O", "8c", 0.192, 0.0362, 0.4802]], "relaxed_in": "r²SCAN", "starting_structure": "a calculated one from the Materials Project"}, "values": {"magnetic_order": "antiferromagnetic", "kind_of_order_is_decided_in_this_method": false, "net_moment_μB_per_formula_unit": 0.0, "site_moments_μB": {"Cu1": [0.24, -0.24], "Cu2": [0.12, -0.12]}, "list_of_orders": [{"order": "the ground state's order (spins opposed in all of the Cu1–Cu2 pairs at 3.29 Å, all of the Cu2–Cu2 pairs at 3.79 Å, all of the Cu1–Cu1 pairs at 3.79 Å, none of the Cu2–Cu2 pairs at 6.59 Å and all at 8.16 Å)", "energy_meV_per_magnetic_atom": -1.0}, {"order": "spins opposed in all of the Cu1–Cu2 pairs at 3.29 Å, all of the Cu2–Cu2 pairs at 3.79 Å, all of the Cu1–Cu1 pairs at 3.79 Å, none of the Cu2–Cu2 pairs at 6.59 Å and none at 8.16 Å", "energy_meV_per_magnetic_atom": -0.9}, {"order": "spins opposed in 3/4 of the Cu1–Cu2 pairs at 3.29 Å, half of the Cu2–Cu2 pairs at 3.79 Å, all of the Cu1–Cu1 pairs at 3.79 Å, half of the Cu2–Cu2 pairs at 6.59 Å and half at 8.16 Å", "energy_meV_per_magnetic_atom": -0.4}, {"order": "parallel spins", "energy_meV_per_magnetic_atom": 0}]}, "ground_state": {"method": "r²SCAN", "program": "dft", "energy_above_hull_meV_per_atom": 15}, "notes_on_the_results": {"notes": ["By their coarse meshes of k-points, the list's energies can be several meV off.", "The magnetic order is undecided, since the lowest states are too close to rank with confidence. One of them has a net moment of 0.5 μB per formula unit, and the values are for another. Spins are opposed in all of the Cu1–Cu2 pairs at 3.29 Å and in all of the Cu1–Cu1 pairs at 3.79 Å. The pairs that O bridges at over 140° are Cu–O–Cu at 3.79 Å (168 to 179°), all opposed.", "This is the lowest state found from 20 collinear starts. The list's distances and energies, per Cu, are from rougher runs with fewer k-points, on the structure relaxed from parallel spins. With the full k-points, and relaxed only where that promised a gain, this state lies 3.1 meV per Cu below parallel spins. Relaxing this order promised next to no gain, so its structure is the one to which the parallel start relaxed. The list leaves out further states, from −0.3 up."]}}